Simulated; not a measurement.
{"formula": "La3GeI3", "space_group": "I4_132", "property": "relaxed structure and formation energy", "method": {"name": "r²SCAN+rVV10", "program": "our DFT code"}, "notes": ["A learned potential took the relaxation's first steps, and DFT finished it. No distortion of lower symmetry was looked for, except any that an order of spins or orbitals brings, so the crystal may be unstable against one.", "The values with spin–orbit coupling rest on a further run, with no atom moved. All the others leave it out. In our tests on six compounds, our DFT code and VASP differed by 0.01 eV per atom on average in the coupling's effect on the formation energy.", "The hull is built from a list of measured and predicted phases of these elements, in the same method. Most of those were relaxed by a learned potential and then loosely by DFT, which in a few left the potential's cell as it was.", "The states at the Fermi level are averaged over about 0.1 eV.", "The formation energy is relative to double hcp La, diamond Ge and solid I₂.", "Our list of phases has no other structure of this formula, so none was compared."], "structure": {"cell": {"a": 12.649}, "sites": [["La", "24g", 0.125, 0.1113, 0.3613], ["Ge", "8a", 0.125, 0.125, 0.125], ["I", "24h", 0.125, 0.385, 0.865]], "relaxed_in": "r²SCAN+rVV10", "before_relaxation": {"source": "a measured one from the Crystallography Open Database", "space_group": "I4_132", "cell": {"a": 12.604}, "sites": [["La", "24g", 0.125, 0.1131, 0.3631], ["Ge", "8a", 0.125, 0.125, 0.125], ["I", "24h", 0.125, 0.3844, 0.8656]]}}, "values": {"formation_energy_eV_per_atom": -1.511, "energy_above_hull_meV_per_atom": 0, "cohesive_energy_eV_per_atom": 4.53, "band_gap_eV": 0.0, "states_at_fermi_level_per_eV_per_atom": 0.41, "unenhanced_sommerfeld_coefficient_mJ_per_K2_per_mol_of_atoms": 0.98, "density_g_per_cm3": 5.71, "volume_Å3_per_atom": 36.14, "magnetic_order": "none", "formation_energy_with_spin_orbit_eV_per_atom": -1.501, "band_gap_with_spin_orbit_eV": 0.0, "states_at_fermi_level_with_spin_orbit_per_eV_per_atom": 0.41, "dimensions_of_bonding": 3, "is_polar": false, "nearest_neighbours_Å": {"La–Ge": 2.99, "La–I": 3.31}, "neighbours": {"La": "2 Ge at 2.99 Å (97° apart), 4 I (2 at 3.31 and 2 at 3.35 Å) and 1 La at 3.98 Å", "Ge": "6 La at 2.99 Å [octahedron, angles 83 to 93°]", "I": "4 La (2 at 3.31 and 2 at 3.35 Å)"}, "lowest_mixture_of_other_formulas": [{"formula": "La4GeI5", "space_group": "C2/m", "share_of_atoms": 0.714, "formation_energy_eV_per_atom": -1.544, "structure_is_by_analogy": true}, {"formula": "La2GeI", "space_group": "R-3m", "share_of_atoms": 0.286, "formation_energy_eV_per_atom": -1.299, "structure_is_from": "Alexandria"}], "energy_above_that_mixture_meV_per_atom": -37}, "measured": ["Measured at an unlisted temperature: a = 12.604 Å (Mattausch et al., Zeitschrift für anorganische und allgemeine Chemie 631, 302, 2005; COD 1535110). The relaxed volume is 1.1% larger. In the measured cell, the relaxed fractional coordinates put every atom within 0.04 Å of its measured place.", "Measured: volume 35.75 Å³/atom (diffraction)."], "notes_on_the_results": {"notes": ["Through its 4 I, La shares edges with 2 La, and corners with 8 La (La–I–La 80 to 170°). That count leaves out Ge.", "The relaxed crystal is itself among the listed phases, and the Materials Project or the COD lists a sample in its space group.", "No lower state came from starting with parallel or opposed spins. The first, coarse run had moments, which died in the relaxation."], "on_the_method": {"known_error": "On compounds with a large volume per atom in our tests, it missed measured formation enthalpies by 0.06 eV per atom and volumes by 1.7% on average. Its competing phases and elements may have used any of our builds. Put on one zero, their energies agreed within 0.13 meV per atom in nine of ten, but about one magnetic run in fifty ended in another state."}}, "run_times": {"relaxation_and_ground_state": ["The learned potential PET-MAD, first guess at the structure, which DFT may not use (28 atoms): 10 s on 4 vCPUs (Intel Xeon).", "Our DFT code, r²SCAN+rVV10 single point, 2 runs (28 atoms): 41 s (32 k-points, light settings) and 50 s (2×2×2 k-mesh, spin-polarised) on 4 vCPUs (Intel Xeon).", "Our DFT code, r²SCAN+rVV10 single point, 9 runs (spin-polarised, light settings): from 18 s to 1.7 min (both of those: 28 atoms, 32 k-points) on 16 vCPUs, summing to 5.2 min.", "Our DFT code, r²SCAN+rVV10 relaxation, 3 runs (28 atoms): from 42 s (5×5×5 k-mesh, 4 steps) to 61 s (4×4×4 k-mesh, spin-polarised, 5 steps) on 16 vCPUs, summing to 2.5 min.", "Our DFT code, r²SCAN+rVV10 single point with band energies (28 atoms, 4×4×4 k-mesh, bands at 19 k-points): 38 s on 16 vCPUs (AMD EPYC).", "Our DFT code, r²SCAN+rVV10 single point with density of states (28 atoms, 3×3×3 k-mesh, 6×6×6 k-mesh for the density of states): 17 s on 16 vCPUs (AMD EPYC).", "Our DFT code, r²SCAN+rVV10+SOC single point with density of states (28 atoms, 3×3×3 k-mesh, 6×6×6 k-mesh for the density of states): 70 s on 16 vCPUs (AMD EPYC).", "Together these used 2.7 vCPU-hours."]}}